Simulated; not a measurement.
{"material": "amorphous Sb₂₅Ga₁₆Te₅₃Se₆", "family": "selector and phase-change alloys", "design": {"base": "Te", "second": "Se", "second_percent": 6, "third": "Ga", "third_percent": 16, "fourth": "Sb", "fourth_percent": 25}, "nominal_atomic_percent": {"Ga": 16.0, "Sb": 25.0, "Se": 6.0, "Te": 53.0}, "method": "One cell of this glass, which learned potentials quenched from the melt and DFT then relaxed. One cell's values scatter about the glass's. The melts were cooled under a load, which was chosen to bring six trial glasses near their measured densities. So fast a quench leaves more disorder than a real glass has, and the composition may really crystallise or unmix. VASP then calculated the cells in r²SCAN+rVV10 at one k-point, without spin. A cell counts as relaxed if no force is over 0.15 eV/Å. A learned potential proposes how the ions follow a strain or a field, and directions in which it slides are pinned. That can leave one cell's modulus a fifth too high. The moduli are Voigt's averages, an upper bound. Neighbours are counted within 0.4 Å of the sum of their covalent radii but not across four-membered rings, and their means are over the atoms. The mean bond length averages each kind of bond's median. The formation energy is from the elements' crystals and molecules, whose runs had their own cutoff and k-meshes, with no correction. The electrons' responses are plain r²SCAN's. The spectrum is of independent electrons on a finer mesh, with the empty bands raised by HSE06's shift. Tauc's line is fitted where α is 100,000 to 400,000 per cm. The index is at 1550 nm, from that spectrum alone. The index leaves out the defects' absorption, below the Tauc gap or under 0.25 eV in r²SCAN. A nearly gapless cell's index can be a fifth from the others'.", "check_against_measurements": {"summary": "Against measurements on chalcogenide films and glasses, this method's mean error, and its root-mean-square error in a change, were: density 3% low and 4% (32 cases, and 1 with no value); Young's modulus 14% low and 20% (32 cases); index 7% high and 11% (18 cases); dielectric constant κ 4% high and 24% (8 cases, and 2 with no value); Tauc gap 22% low and 29% (27 cases). Over amorphous materials of all sorts, they were 1% high and 2% for 50 bond lengths, and 1% high and 13% for 53 coordination numbers. Between like materials the Tauc gap did no better than predicting no change. There were too few cases to judge dielectric constant κ. No formation energy or thermal conductivity was compared.", "properties": {"density": {"bar": "met", "least_change_taken_as_resolved": "10%"}, "Young's modulus": {"bar": "missed, with an error in a change of 20%, against a bar of 13% and 44% for predicting no change", "least_change_taken_as_resolved": "22%"}, "refractive index": {"bar": "missed, with an error in a change of 11%, against a bar of 3.5% and 22% for predicting no change", "least_change_taken_as_resolved": "13%"}, "mean bond length": {"bar": "missed, with an error in a change of 2.7% among films, against a bar of 2% and 22% for predicting no change", "least_change_taken_as_resolved": "4%"}, "mean coordination number": {"bar": "missed, with an error in a change of 13% (15% among films), against a bar of 10% and 69% for predicting no change", "least_change_taken_as_resolved": "17%"}}, "failed": {"Tauc gap, between like materials": "an error in a change of 29%, against a bar of 9% and 24% for predicting no change"}}, "atoms_in_the_cell": {"Ga": 16, "Sb": 26, "Se": 6, "Te": 54}, "density_g_per_cm3": 5.589, "youngs_modulus_gpa": 23.385, "mean_coordination": 2.882, "mean_bond_length_angstrom": 2.784, "formation_energy_ev_per_atom": -0.144, "refractive_index": 4.113, "tauc_gap_ev": 0.823, "bulk_modulus_gpa": 19.652, "shear_modulus_gpa": 8.983, "hse06_gap_between_levels_at_gamma_ev": 0.966, "failures": ["It gave no response to a field. Its Born charges missed their sum rule by over 0.1 e an atom, as a stalled run's can, and it is left out."], "structure_from_the_learned_potential": {"cubic_cell_side_angstrom": 14.903, "positions_angstrom": {"Ga": [[7.358, 7.686, 7.625], [9.292, 5.722, 10.009], [6.376, 9.574, 11.309], [9.545, 3.611, 6.343], [7.115, 13.336, 11.809], [9.588, 10.836, 13.315], [14.657, 14.269, 4.295], [9.705, 10.818, 2.42], [5.864, 5.668, 4.759], [13.292, 11.62, 6.703], [1.543, 13.383, 10.407], [11.571, 2.678, 11.146], [3.453, 9.674, 3.004], [4.337, 13.64, 3.04], [7.685, 13.752, 4.536], [4.229, 0.95, 10.437]], "Sb": [[13.001, 12.604, 1.397], [4.264, 7.315, 14.057], [4.825, 4.078, 8.344], [11.779, 8.19, 8.043], [13.977, 5.1, 14.159], [7.849, 1.875, 10.582], [12.995, 12.364, 11.797], [5.618, 9.815, 14.84], [0.81, 2.146, 7.14], [4.2, 11.701, 8.949], [0.402, 2.812, 0.427], [14.426, 8.588, 4.717], [3.468, 3.286, 2.294], [1.533, 4.802, 6.063], [0.124, 1.008, 12.712], [11.041, 14.797, 4.714], [11.231, 6.345, 2.833], [0.72, 6.421, 1.294], [1.174, 5.69, 12.335], [10.729, 14.17, 12.515], [7.757, 5.802, 1.178], [9.452, 11.114, 6.376], [6.911, 2.103, 4.263], [2.43, 9.412, 9.526], [4.831, 0.193, 14.897], [12.177, 7.415, 12.409]], "Se": [[5.514, 7.552, 6.11], [2.897, 14.659, 11.977], [5.837, 13.043, 1.266], [7.071, 6.088, 9.373], [9.216, 12.162, 11.294], [5.484, 14.718, 4.911]], "Te": [[3.253, 11.758, 4.617], [6.551, 5.575, 13.578], [10.519, 0.535, 9.956], [9.04, 14.009, 6.784], [5.885, 8.757, 2.638], [10.429, 4.777, 0.621], [8.884, 0.378, 2.772], [9.61, 8.312, 1.511], [11.595, 11.076, 4.475], [2.948, 3.503, 14.322], [8.37, 4.929, 4.292], [6.33, 14.419, 9.515], [7.702, 0.544, 13.245], [13.308, 7.976, 1.716], [9.497, 12.521, 0.41], [1.239, 8.855, 14.345], [11.683, 2.591, 5.233], [9.606, 7.949, 6.195], [7.334, 10.055, 8.884], [5.096, 3.303, 11.166], [0.48, 10.137, 6.97], [2.435, 5.726, 8.565], [1.229, 11.011, 11.447], [2.47, 14.84, 1.626], [13.257, 3.86, 9.567], [5.175, 11.689, 12.33], [0.194, 11.904, 3.194], [7.6, 2.329, 7.42], [10.19, 8.215, 10.448], [13.068, 0.362, 2.358], [8.117, 8.712, 13.128], [6.085, 2.43, 1.436], [11.554, 11.095, 8.576], [5.303, 11.057, 6.488], [14.187, 14.741, 10.262], [2.1, 7.681, 4.005], [4.666, 5.942, 2.335], [4.387, 7.822, 11.188], [12.112, 10.055, 13.585], [4.413, 3.553, 5.243], [13.451, 14.192, 6.649], [0.168, 4.053, 2.974], [7.594, 11.204, 3.949], [14.672, 13.055, 14.011], [1.717, 0.982, 4.737], [0.871, 3.219, 10.885], [12.348, 1.755, 13.472], [13.799, 6.085, 5.898], [3.507, 1.503, 7.957], [2.874, 10.758, 0.631], [9.552, 4.139, 12.042], [10.92, 5.048, 8.104], [2.137, 13.259, 7.908], [14.441, 7.505, 10.773]]}}, "structure_relaxed_by_dft": {"cubic_cell_side_angstrom": 15.125, "positions_angstrom": {"Ga": [[7.488, 7.839, 7.734], [9.5, 5.802, 10.039], [6.496, 9.651, 11.376], [9.655, 3.554, 6.599], [7.244, 13.471, 12.102], [9.766, 10.948, 13.471], [14.861, 14.48, 4.296], [9.617, 10.833, 2.398], [6.141, 5.749, 4.926], [13.867, 11.875, 7.234], [1.633, 13.62, 10.624], [11.696, 2.695, 11.247], [3.469, 9.879, 3.066], [4.319, 13.959, 3.051], [7.714, 13.943, 4.448], [4.331, 0.986, 10.646]], "Sb": [[13.126, 12.725, 1.484], [4.579, 7.46, 14.223], [4.994, 4.137, 8.475], [11.937, 8.321, 8.022], [14.252, 5.775, 14.266], [7.927, 1.864, 10.744], [13.133, 12.538, 11.928], [5.859, 10.023, 14.972], [0.926, 2.169, 7.417], [4.195, 11.876, 9.048], [0.156, 3.266, 0.085], [14.718, 8.647, 4.804], [2.762, 2.829, 2.647], [1.619, 4.829, 6.268], [0.069, 0.989, 12.969], [11.1, 14.953, 4.649], [11.384, 6.535, 2.973], [0.899, 6.701, 1.263], [1.176, 5.937, 12.284], [10.897, 14.366, 12.653], [8.076, 5.668, 1.218], [9.581, 11.249, 6.25], [6.992, 2.143, 4.265], [2.373, 9.62, 9.69], [5.069, 0.462, 15.057], [12.226, 7.492, 12.39]], "Se": [[5.649, 7.634, 6.238], [2.973, 14.94, 12.193], [5.802, 13.455, 1.218], [7.268, 6.138, 9.392], [9.364, 12.355, 11.495], [5.543, 14.961, 4.907]], "Te": [[3.285, 12.01, 4.646], [6.809, 5.688, 13.837], [10.643, 0.499, 10.105], [9.087, 14.145, 6.706], [5.907, 8.853, 2.759], [10.917, 4.827, 0.802], [8.973, 0.34, 2.714], [9.72, 8.287, 1.413], [11.562, 11.222, 4.169], [2.85, 4.061, 15.048], [8.598, 4.869, 4.47], [6.423, 14.574, 9.81], [7.756, 0.439, 13.594], [13.657, 8.182, 2.041], [9.598, 12.538, 0.41], [1.332, 8.935, 14.56], [11.753, 2.447, 5.471], [9.716, 8.056, 6.248], [7.363, 10.223, 8.93], [5.278, 3.314, 11.373], [0.444, 9.989, 7.46], [2.57, 5.859, 8.673], [1.334, 11.236, 11.692], [2.438, 0.117, 1.619], [13.443, 3.902, 9.722], [5.318, 11.737, 12.544], [0.248, 12.146, 3.173], [7.674, 2.302, 7.707], [10.315, 8.357, 10.409], [13.252, 0.306, 2.369], [8.277, 8.853, 13.2], [5.936, 2.693, 1.62], [11.641, 11.248, 8.444], [5.282, 11.197, 6.567], [14.42, 14.9, 10.518], [2.218, 7.848, 4.138], [5.094, 6.198, 2.491], [4.538, 7.875, 11.41], [12.276, 10.057, 13.664], [4.626, 3.666, 5.384], [13.595, 14.347, 6.638], [15.076, 3.822, 2.823], [7.518, 11.382, 3.899], [14.727, 13.132, 14.212], [1.759, 0.907, 4.99], [0.789, 3.276, 11.161], [12.516, 1.813, 13.591], [14.116, 6.124, 6.001], [3.654, 1.56, 8.134], [3.008, 10.868, 0.615], [9.727, 4.25, 12.11], [11.163, 5.095, 8.148], [2.155, 13.513, 8.09], [14.592, 7.647, 10.796]]}}, "run_times": ["melt and quench on a learned NEP in LAMMPS, and an anneal on PET-MAD-S 1.6, 6 runs (98 to 102 atoms): 879 to 1,338 s each on 4 vCPUs (AMD EPYC).", "r²SCAN+rVV10 relaxation in VASP, 6 runs (98 to 102 atoms): 600 to 1,342 s each on 16 vCPUs (AMD EPYC, Intel Xeon).", "r²SCAN response to a field in VASP, 4 runs (98 to 102 atoms): 2,327 to 5,913 s each on 16 vCPUs (AMD EPYC, Intel Xeon).", "r²SCAN+rVV10 force constants in VASP, 2 runs (98 to 102 atoms): 559 to 747 s each on 16 vCPUs (AMD EPYC, Intel Xeon).", "r²SCAN+rVV10 elastic constants in VASP, 6 runs (98 to 102 atoms): 768 to 1,724 s each on 16 vCPUs (AMD EPYC).", "HSE06 levels in VASP, 4 runs (98 to 102 atoms): 187 to 284 s each on 16 vCPUs (AMD EPYC, Intel Xeon).", "r²SCAN optical spectrum in VASP, 4 runs (98 to 102 atoms): 361 to 578 s each on 16 vCPUs (AMD EPYC, Intel Xeon)."]}